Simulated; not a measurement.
{"formula": "C17H16N2O", "space_group": "P1", "property": "effective masses", "method": {"name": "r²SCAN+rVV10 without spin–orbit coupling or phonons, as the bare bands' conductivity masses, averaged over each edge's carriers at 300 K", "program": "The DFT code and BoltzTraP2 26.3.1"}, "notes": ["A carrier's mass is the harmonic mean over directions.", "The distance to the next band is the least at one k-point, among the states within 0.1 eV of the edge.", "Values are capped at 50 mₑ. A heavier mass is only rough, and the interpolation's noise can make it far too light.", "Coordinates of k are in the reciprocal axes of the conventional cell.", "The remaining notes are on the crystal's structure and ground state.", "In a crystal of molecules, the gap in r²SCAN+rVV10 was typically 35 to 45% narrower than by G₀W₀ in our tests."], "caution": "Some of these results are doubtful; see the notes after them.", "values": {"electron_mass_mₑ": 2.6, "electron_masses_by_direction_mₑ": {"at 4° from b": 1.8, "at 3° from a": 2.1, "at 3° from the normal to the ab plane": 9.2}, "electron_density_of_states_mass_mₑ": 3.3, "effective_density_of_conduction_states_at_300_K_per_cm3": 1.5e+20, "conduction_bottom_at": "Γ", "distance_to_the_next_conduction_band_eV": 0.08, "hole_mass_mₑ": 5.0, "hole_masses_by_direction_mₑ": {"at 13° from a": 2.2, "at 12° from b": 8.3, "normal to the ab plane": "over 50"}, "hole_density_of_states_mass_mₑ": 6.5, "effective_density_of_valence_states_at_300_K_per_cm3": 4.2e+20, "valence_top_at": "zone-boundary point k = (0.5, 0.5, 0)", "distance_to_the_next_valence_band_eV": 0.25}, "structure": {"cell": {"a": 4.947, "b": 5.539, "c": 11.633, "alpha": 84.39, "beta": 79.86, "gamma": 88.45}, "sites": [["C", "1a", 0, 0, 0], ["C", "1a", 0.014, 0.0221, 0.4619], ["C", "1a", 0.0214, 0.2329, 0.8115], ["C", "1a", 0.1747, 0.1659, 0.0302], ["C", "1a", 0.1951, 0.4002, 0.8426], ["C", "1a", 0.2326, 0.0613, 0.3528], ["C", "1a", 0.2721, 0.3654, 0.9522], ["C", "1a", 0.2968, 0.1649, 0.1404], ["C", "1a", 0.3843, 0.4322, 0.1368], ["C", "1a", 0.4402, 0.8651, 0.3462], ["C", "1a", 0.4586, 0.5141, 0.0057], ["C", "1a", 0.5822, 0.9619, 0.6515], ["C", "1a", 0.6039, 0.176, 0.5772], ["C", "1a", 0.7787, 0.7801, 0.6316], ["C", "1a", 0.8195, 0.2067, 0.4832], ["C", "1a", 0.9241, 0.0352, 0.8896], ["C", "1a", 0.9943, 0.8097, 0.5369], ["H", "1a", 0.0089, 0.9382, 0.2402], ["H", "1a", 0.0237, 0.4539, 0.2325], ["H", "1a", 0.1456, 0.6657, 0.5211], ["H", "1a", 0.2672, 0.5558, 0.7818], ["H", "1a", 0.3444, 0.2282, 0.3571], ["H", "1a", 0.4294, 0.7095, 0.9886], ["H", "1a", 0.483, 0.0489, 0.1319], ["H", "1a", 0.4139, 0.9406, 0.7251], ["H", "1a", 0.4529, 0.3201, 0.5929], ["H", "1a", 0.5557, 0.4521, 0.1831], ["H", "1a", 0.6745, 0.4706, 0.9734], ["H", "1a", 0.7642, 0.6138, 0.6898], ["H", "1a", 0.7895, 0.9073, 0.8639], ["H", "1a", 0.8331, 0.3734, 0.4254], ["H", "1a", 0.9294, 0.8424, 0.0596], ["H", "1a", 0.9616, 0.2543, 0.7257], ["O", "1a", 0.1551, 0.5703, 0.1876], ["N", "1a", 0.1041, 0.0948, 0.2479], ["N", "1a", 0.6032, 0.7118, 0.337]], "relaxed_in": "r²SCAN+rVV10", "starting_structure": "a measured one from the Crystallography Open Database"}, "ground_state": {"method": "r²SCAN+rVV10", "program": "dft", "energy_above_hull_meV_per_atom": 194, "magnetic_order": "none"}, "notes_on_the_results": {"notes": ["Holes, whose edge lies at the zone-boundary point k = (0.5, 0.5, 0): 2.16 mₑ at 13° from a, 8.31 at 12° from b and 93 normal to the ab plane, with a harmonic mean of 5.05. Their density-of-states mass, with all bands and valleys, is 6.50 mₑ. At the edge's own wavevector, the next band lies 0.30 eV lower. Among the states within 0.1 eV of the edge, that vertical distance falls to about 0.25 eV.", "The remaining notes are on the crystal's structure and ground state.", "Its volume ends 7% smaller than in the measured structure from which it began. The calculation leaves out thermal and zero-point expansion."], "on_the_method": {"known_error": "We have no test on crystals of molecules or on bands as narrow as its holes', whose masses depend strongly on the functional, and whose real carriers often hop as small polarons."}}, "run_times": {"this_property": ["r²SCAN+rVV10 single point with band energies, 6 runs (36 atoms, 32 k-points): from 7 s (bands at 1 k-point) to 28 s (bands at 320 k-points) on 16 vCPUs (AMD EPYC), summing to 2.1 min.", "BoltzTraP2, band interpolation and Boltzmann transport (36 atoms, 5 bands, 492 irreducible k-points): 6 s on 4 vCPUs (AMD EPYC).", "Together these used 35 vCPU-minutes."]}}